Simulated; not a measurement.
{"formula": "NaHg2F5", "space_group": "Cmcm", "property": "orbital make-up of the electronic states", "method": {"name": "r²SCAN, with Löwdin's projections of the states", "program": "our DFT code", "known_error": "In our tests on 61 crystals, our DFT code and VASP agreed within 0.05 eV on a centre and 1 point on a share nine times in ten, but another choice of orbitals often changes a share by 10 to 60% of itself, and typically moves a centre by 0.1 eV, or by 0.3 for an early metal's d and 0.7 for a metal's p."}, "notes": ["Our DFT code projects the states on free atoms' orbitals, made orthogonal by Löwdin's method, and our own script averages over energy, so counts and shares are approximate.", "A shell's centre is the mean energy of the middle 80% of its filled states, over all its element's atoms, and its marks are the means around their 10% and 90% points. Its count includes its share of the bonds, so a formally empty shell has one too.", "What a shell has below the lowest energy that is counted, as in the 2s bands of N, O and F, is left out, so its count can be short.", "Energies are from the valence-band top, and states are counted down to −12 eV, or −17 for Hg 5d. A shell may have gaps between its marks, so its centre is a mean and needn't be a level. Weight in a distant band can pull a mark far out, and the centre too.", "The shares of the highest filled and the lowest empty state are means over any states that are degenerate with them. Those within 0.3 eV can differ, since a flatter band nearby can outweigh that state.", "These states are calculated without spin–orbit coupling, which would split Hg 5d.", "The remaining notes are on the crystal's structure and ground state.", "The gap of a halide in r²SCAN is typically 25 to 35% too narrow, by our tests.", "With spin–orbit coupling a gap in r²SCAN is usually too narrow, so it needn't be nearer the real one than the gap without."], "caution": "Some of these results are doubtful; see the notes after them.", "values": {"filled_shells": {"Hg 5d": {"electrons_per_atom": 9.9, "centre_eV": -3.88, "lower_mark_eV": -5.2, "upper_mark_eV": -1.1}, "F 2p": {"electrons_per_atom": 5.7, "centre_eV": -2.42, "lower_mark_eV": -4.9, "upper_mark_eV": -0.8}}, "shares_within_0.3_eV_of_the_valence_band_top_percent": {"F 2p": 66, "Hg 5d": 33, "the rest": 1}, "shares_within_0.3_eV_of_the_conduction_band_bottom_percent": {"F 2p": 13, "Hg 5d": 1, "the rest": 86}, "shares_of_the_highest_filled_state_percent": {"F 2p": 66, "Hg 5d": 33, "the rest": 1}, "shares_of_the_lowest_empty_state_percent": {"F 2p": 11, "Hg 5d": 1, "the rest": 88}}, "structure": {"cell": {"a": 4.365, "b": 11.677, "c": 11.179}, "sites": [["Na", "4c", 0, 0.1891, 0.25], ["Hg", "8f", 0, 0.1367, 0.5685], ["F", "4c", 0, 0.7729, 0.25], ["F", "8f", 0, 0.051, 0.113], ["F", "8f", 0, 0.2954, 0.0736]], "relaxed_in": "r²SCAN", "starting_structure": "a calculated one from the Alexandria database"}, "ground_state": {"method": "r²SCAN", "program": "our DFT code", "energy_above_hull_meV_per_atom": 48, "magnetic_order": "none"}, "notes_on_the_results": {"notes": ["The rest of the states lies in shells that aren't named, such as most elements' outer s, or in no orbital, as between the atoms. At the conduction-band bottom it is so large that the named shells are a poor description. Most metals' empty p shells aren't projected on, so their neighbours' counts and shares take in part of that weight."]}, "run_times": {"this_property": ["Our DFT code, r²SCAN single point with density of states (16 atoms, 108 k-points, 980-point k-mesh for the density of states): 61 s on 16 vCPUs (Intel Xeon)."]}}